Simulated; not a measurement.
{"formula": "Ca2YbAsCl3", "space_group": "P4/mmm", "property": "spin–orbit splittings at the band edges", "method": {"name": "r²SCAN with spin–orbit coupling", "program": "dft", "known_error": "In our tests on 11 semiconductors with no atom heavier than tellurium, r²SCAN's split-off energies were typically 5% under the measured ones (in Carrier and Wei, arXiv:cond-mat/0403409), while its gaps are usually too narrow, and its spin splittings have had only one test against measurement (Sakano et al., arXiv:1205.3005)."}, "notes": ["The bands, and so the gap, were made self-consistent with spin–orbit coupling, with no atom moved.", "The remaining notes are on the crystal's structure and ground state.", "r²SCAN binds trivalent Yb too weakly, by about 0.6 eV for each Yb atom beyond its usual error, and divalent YbCl₂ by 0.4, in our tests against measurement.", "r²SCAN puts ytterbium's filled 4f states too high, so the real gap may be much wider than r²SCAN's.", "With spin–orbit coupling a gap in r²SCAN+rVV10 is usually too narrow, so it needn't be nearer the real one than the gap without."], "values": {"r²SCAN_gap_without_the_coupling_eV": 0.21, "r²SCAN_gap_with_the_coupling_eV": 0.0}, "structure": {"cell": {"a": 5.691, "c": 5.688}, "sites": [["Ca", "2e", 0, 0.5, 0.5], ["Yb", "1a", 0, 0, 0], ["As", "1b", 0, 0, 0.5], ["Cl", "1d", 0.5, 0.5, 0.5], ["Cl", "2f", 0, 0.5, 0]], "relaxed_in": "r²SCAN+rVV10", "starting_structure": "a calculated one from the Open Quantum Materials Database"}, "ground_state": {"method": "r²SCAN+rVV10", "program": "dft", "energy_above_hull_meV_per_atom": 8, "magnetic_order": "none"}, "notes_on_the_results": {"notes": ["With the coupling any gap is under 0.05 eV in this functional, so there are no band edges to tell of.", "The remaining notes are on the crystal's structure and ground state.", "Spin–orbit coupling takes the ground state's density of states at the Fermi level from 0.00 to 1.55 per eV per atom."]}, "run_times": {"this_property": ["r²SCAN single point, 2 runs (7 atoms): 6 s (48 k-points) and 12 s (200 k-points) on 4 vCPUs (Intel Xeon).", "r²SCAN single point with band energies, 2 runs (7 atoms, 128 k-points): 11 s (bands at 3 k-points) and 17 s (bands at 88 k-points) on 4 vCPUs (Intel Xeon).", "r²SCAN+SOC single point with band energies (7 atoms, 5×5×5 k-mesh, with a search for the band edges over many further k-points): 25 s on 16 vCPUs (Intel Xeon).", "Together these used 9.7 vCPU-minutes."]}}